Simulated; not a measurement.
{"formula": "SrMn2F6", "space_group": "P-31m", "property": "lattice thermal conductivity", "of": {"temperature_K": 300}, "method": {"name": "the phonons' Boltzmann equation with three-phonon, four-phonon and isotope scattering but none by spins, and wave-like tunnelling between branches, on forces from r²SCAN+U", "program": "The DFT code, phono3py 4.13 and FourPhonon 1.3, with our own scripts for the force constants", "known_error": "In our test of r²SCAN near 300 K on 7 crystals with such strongly damped phonons, it was typically a factor of 1.4 from the measured value, and mostly too low. None of those was a metal or a magnet, or held hydrogen."}, "notes": ["The crystal is taken as perfectly ordered, and any mixing of its elements on one kind of site, as in a solid solution, would usually lower the conductivity, and greatly if their masses differ widely.", "The conductivity is a mean over directions, for the perfect lattice as it is at 0 K, whether or not that survives to this temperature.", "The force constants were fitted to the forces in 100 randomly displaced supercells, with Born charges found by perturbation theory with PBEsol+U, on the crystal as relaxed in that, with a U of 3.9 eV on Mn.", "The forces are those of the ferromagnetic state that was calculated, at 0 K. Heat that the spins carry is left out, and so is their scattering of phonons. That scattering would lower the lattice's part, above all where the spins are disordered. In our test at 300 K, MnF₂, MnO and MnTe, and NiO and Fe₂O₃ with a U, came out at 0.7 to 1.4 times their measured conductivities, but Cr₂O₃ at 3.4 times.", "The strongest bonds set the cubic forces' share, which says little of a loosely held atom.", "The carriers' medians are weighted by the heat that each mode carries, and that of the free path needn't be the product of the other two. These medians follow whichever modes still carry the heat, so more scattering can raise them.", "Branches are counted from the lowest at each wavevector.", "The phonons' mesh has 1,331 wavevectors, and a listed mode's share of the heat is that of all its equivalent wavevectors together. The modes nearest Γ also stand for the longer waves that the mesh misses, so their shares, and those of the lowest frequencies, depend on the mesh.", "Tunnelling between branches is in the conductivity, and is left out of the shares of the heat and of the medians.", "The heat capacity and the diffusivity too are the vibrations' alone.", "Wavevectors q are in the reciprocal axes of the conventional cell.", "The remaining notes are on the crystal's structure and ground state.", "In our tests on five chlorides and bromides, the gap in r²SCAN with a U was up to 1.5 eV too narrow. We have tested no fluoride, whose gap may be several eV too narrow.", "r²SCAN+U can choose the wrong magnetic order, or give one to a crystal that really has none."], "caution": "Some of these results are doubtful; see the notes after them.", "values": {"conductivity_W_per_m_K": 3.0, "conductivity_by_axis_W_per_m_K": {"a": 3.3, "b": 3.3, "c": 2.6}, "isotopically_pure_conductivity_W_per_m_K": 3.1, "conductivity_in_100_nm_grains_W_per_m_K": 2.4, "conductivity_by_axis_within_one_100_nm_grain_W_per_m_K": {"a": 2.6, "b": 2.6, "c": 2.1}, "frequency_below_which_heat_is_carried_in_100_nm_grains_cm-1": {"50%": 59, "90%": 174}, "percent_of_heat_by_the_lowest_three_branches_in_100_nm_grains": 67, "lattice_thermal_diffusivity_mm2_per_s": 1.3, "isochoric_heat_capacity_MJ_per_m3_K": 2.41, "heat_carriers": {"median_free_path_nm": 14, "median_speed_km_per_s": 2.4, "median_lifetime_ps": 5.3, "percent_of_heat_capacity_that_carries_half_the_heat": 1.2}, "frequency_below_which_heat_is_carried_cm-1": {"50%": 49, "90%": 142}, "percent_of_heat_by_frequency_cm-1": {"0 to 25": 19, "25 to 50": 33, "50 to 75": 19, "75 to 100": 10, "100 to 125": 6, "125 to 150": 4, "150 to 175": 2, "175 to 200": 2, "200 to 225": 2, "over 225": 4}, "percent_of_heat_by_branch": {"1": 27, "2": 28, "3": 19, "4": 3, "5": 3, "6": 3, "7 to 27": 16}, "modes_that_carry_the_most_heat": [{"branch": 3, "at": "q = (1/11, 0, 0)", "equivalent_wavevectors": 6, "frequency_cm-1": 33, "speed_km_per_s": 5.1, "lifetime_ps": 22, "percent_of_heat": 5.2}, {"branch": 2, "at": "q = (1/11, 0, 1/11)", "equivalent_wavevectors": 12, "frequency_cm-1": 23, "speed_km_per_s": 3.2, "lifetime_ps": 28, "percent_of_heat": 4.6}, {"branch": 2, "at": "q = (1/11, 0, 0)", "equivalent_wavevectors": 6, "frequency_cm-1": 20, "speed_km_per_s": 3.1, "lifetime_ps": 45, "percent_of_heat": 4.1}, {"branch": 1, "at": "q = (1/11, 0, 1/11)", "equivalent_wavevectors": 12, "frequency_cm-1": 17, "speed_km_per_s": 2.2, "lifetime_ps": 48, "percent_of_heat": 3.8}, {"branch": 3, "at": "q = (1/11, 0, 1/11)", "equivalent_wavevectors": 12, "frequency_cm-1": 44, "speed_km_per_s": 4.8, "lifetime_ps": 9.0, "percent_of_heat": 3.4}, {"branch": 1, "at": "q = (1/11, 0, 0)", "equivalent_wavevectors": 6, "frequency_cm-1": 13, "speed_km_per_s": 2.1, "lifetime_ps": 51, "percent_of_heat": 2.0}, {"branch": 2, "at": "q = (2/11, 0, 1/11)", "equivalent_wavevectors": 12, "frequency_cm-1": 37, "speed_km_per_s": 3.2, "lifetime_ps": 13, "percent_of_heat": 1.6}, {"branch": 1, "at": "q = (1/11, 0, 2/11)", "equivalent_wavevectors": 12, "frequency_cm-1": 27, "speed_km_per_s": 2.7, "lifetime_ps": 16, "percent_of_heat": 1.5}], "heat_capacity_weighted_anharmonic_linewidth_percent_of_frequency": 4.2, "cubic_forces_at_classical_thermal_displacements_percent_of_harmonic": 25, "four_phonon_percent_of_heat_carrying_phonons_scattering": 12, "tunnelling_percent_of_conductivity": 12}, "structure": {"cell": {"a": 5.555, "c": 5.147}, "sites": [["Sr", "1a", 0, 0, 0], ["Mn", "2d", "1/3", "2/3", 0.5], ["F", "6k", 0.3552, 0, 0.2803]], "relaxed_in": "r²SCAN+U (U = 1.7 eV on Mn)", "starting_structure": "a calculated one from the Alexandria database"}, "ground_state": {"method": "r²SCAN+U", "program": "dft", "energy_above_hull_meV_per_atom": 37, "magnetic_order": "ferromagnetic", "kind_of_order_is_decided_in_this_method": false}, "notes_on_the_results": {"notes": ["The conductivity would be 13% higher without four-phonon scattering, and 1% lower in the relaxation-time approximation.", "Our own correction for the longest sound waves, which phono3py's mesh samples poorly, gives 10% of the conductivity.", "The grains' walls are taken to scatter every phonon. The conductivity in grains includes 0.37 W/(m K) of tunnelling, which was calculated again with the walls' scattering added to the modes' widths. The values by axis within one grain include tunnelling.", "Tunnelling isn't calculated again for the mean values without four-phonon scattering and with one isotope of each element, but is held at 0.37 W/(m K).", "By the fitted force constants, the lowest optical mode at Γ is 81 cm⁻¹, with 70% of its kinetic energy on F and 30% on Sr; and the lowest mode of the waves that double the cell, at L, is 21 cm⁻¹, with 49% of its kinetic energy on Sr, 28% on Mn and 23% on F. Under 40 cm⁻¹ the fit can be off by tens of cm⁻¹, and can hide a weak instability. A mode can be low because its atoms are heavy, so these shares needn't show which atom is held most loosely.", "At 300 K its phonons are strongly damped. Heat then also shifts their frequencies, which is left out, and can change the value by a third or more.", "A separate calculation of its harmonic spectrum, by frozen waves, found no imaginary mode at its own wavevectors.", "The remaining notes are on the crystal's structure and ground state.", "The magnetic order is undecided, since the lowest states are too close to rank with confidence.", "The gap depends on the order: in r²SCAN+U and on the same k-points, another state, with opposed spins and no net moment, has a gap that is 0.29 eV wider."]}, "run_times": {"this_property": ["Drawing of randomly displaced supercells: 2 s on 4 vCPUs (AMD EPYC).", "r²SCAN+U single point, 82 runs (spin-polarised): from 9 s (36 atoms, 2×2×2 k-mesh) to 23 s (45 atoms, 12 k-points) on 16 vCPUs (AMD EPYC), summing to 20 min.", "r²SCAN+U single point, 22 runs (spin-polarised): from 20 s (27 atoms, 2×2×2 k-mesh) to 29 s (36 atoms, 6 k-points) on 4 vCPUs (AMD EPYC), summing to 8.9 min.", "PBEsol+U single point, 2 runs (9 atoms, spin-polarised): 5 s (80 k-points) and 12 s (324 k-points) on 4 vCPUs (AMD EPYC).", "PBEsol+U relaxation (9 atoms, 80 k-points, spin-polarised, 5 steps): 8 s on 4 vCPUs (AMD EPYC).", "PBEsol+U single point with band energies, 3 runs (9 atoms, 324 k-points, spin-polarised): from 12 s (bands at 15 k-points) to 15 s (bands at 67 k-points) on 4 vCPUs (AMD EPYC), summing to 40 s.", "PBEsol+U DFPT permittivity and Born charges with their ground state (9 atoms, 80 k-points, further k-points of its own for the field's response, spin-polarised): 15 s on 16 vCPUs (AMD EPYC).", "phono3py and FourPhonon, phonon Boltzmann transport with three-phonon scattering and randomly sampled four-phonon processes, after a fit of force constants to given forces (9 atoms, 1,331 three-phonon q-points): 4.3 min on 16 vCPUs (Intel Xeon).", "Together these used 7.1 vCPU-hours."]}}